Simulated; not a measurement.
{"formula": "SrVO2(PO4)", "space_group": "P2_1/c", "property": "large polarons", "method": {"name": "r²SCAN, by Fröhlich's model and Feynman's solution of it, from the band masses, the Born charges and the vibrations at Γ", "program": "dft", "known_error": "In our tests on six simple semiconductors and halides, the electrons' coupling lay within 20% of the value that follows from measurements in five (listed by Devreese, arXiv:cond-mat/0004497) and was half of it in CuCl (whose measured phonon we took from memory), and holes, edges of d or f bands and compounds of Pb, Bi or Po weren't tested."}, "notes": ["Masses are in electron masses, at the polar phonons' energy from each band edge, and α is the Fröhlich coupling. The model leaves out short-range forces, which can trap a carrier whatever its α.", "Here k is in the reciprocal vectors of the cell that is given.", "The remaining notes are on the crystal's structure and ground state.", "In our tests on thirteen oxides of pentavalent V, the gap in r²SCAN was from 13% narrower than the measured one to 30% wider, and more often wider."], "caution": "Some of these results are doubtful; see the notes after them.", "values": {"electron_frohlich_coupling": 11.0, "electron_polaron_binding_meV": null, "electron_polaron_mass_m_e": null, "hole_frohlich_coupling": 7.42, "hole_polaron_binding_meV": null, "hole_polaron_mass_m_e": null, "mean_longitudinal_polar_phonon_meV": 53}, "structure": {"cell": {"a": 5.492, "b": 9.799, "c": 8.493, "beta": 91.08}, "sites": [["Sr", "4e", 0.1468, 0.1875, 0.425], ["V", "4e", 0.338, 0.59, 0.4116], ["P", "4e", 0.3362, 0.608, 0.7851], ["O", "4e", 0.0819, 0.6349, 0.3293], ["O", "4e", 0.1185, 0.5781, 0.8851], ["O", "4e", 0.257, 0.6617, 0.6182], ["O", "4e", 0.3106, 0.0735, 0.9672], ["O", "4e", 0.4739, 0.0311, 0.2702], ["O", "4e", 0.4924, 0.2169, 0.6411]], "relaxed_in": "r²SCAN", "starting_structure": "a measured one from the Crystallography Open Database"}, "ground_state": {"method": "r²SCAN", "program": "dft", "energy_above_hull_meV_per_atom": 0, "magnetic_order": "none"}, "notes_on_the_results": {"notes": ["ε∞ is 3.46 and ε₀ is 12.4, and 1/ε∞ − 1/ε₀, as a mean over directions, is 0.206. The longitudinal polar modes that screen most lie between 21 and 131 meV. One mean stands for them only roughly.", "Electrons, at the zone-boundary point k = (0.5, 0, 0): the conductivity mass is 9.0, and α uses ⟨√m⟩² = 9.6. Summed over the polar modes, α is 10.97, and with a mean phonon of 53 meV the length √(ħ/2mω) is 2.7 Å. The polaron is bound by 832 meV, and its mass is 2300. The polaron's binding and mass count as no value, since so strongly coupled a carrier may well trap itself and hop, which a large polaron's model doesn't describe.", "Holes, at Γ: the conductivity mass is 4.0, and α uses ⟨√m⟩² = 4.3. Summed over the polar modes, α is 7.42, and with a mean phonon of 53 meV the length √(ħ/2mω) is 4.1 Å. The polaron is bound by 462 meV, and its mass is 130. By direction and band, the masses run from about 2.3 to 8.7 or more, so one mass stands for them only roughly. The polaron's binding and mass count as no value, since so strongly coupled a carrier may well trap itself and hop, which a large polaron's model doesn't describe."]}, "run_times": {"this_property": ["r²SCAN DFPT Γ-point phonons, permittivity and Born charges with their ground state (36 atoms, 45 k-points, further k-points of its own for the field's response): 3.2 min on 16 vCPUs (AMD EPYC).", "r²SCAN single point with band energies, 2 runs (36 atoms, 24 k-points, bands at 105 k-points): 36 to 41 s each on 16 vCPUs (AMD EPYC).", "Together these used 71 vCPU-minutes."]}}